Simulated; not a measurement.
{"property": "adsorption energy beyond DFT", "adsorbate": "CF2", "adsorbate_name": "difluorocarbene", "adsorbate_formula": "CF2", "surface": "a free monolayer of MoS₂", "series": ["Adsorption of CFx on a free monolayer of MoS₂, changing the number of F", "Adsorption of CF2 on layered materials, changing the material"], "definition": "The energy of the slab with one adsorbate, less those of the relaxed clean slab and the free adsorbate, so that a negative one means binding. It has no zero-point, thermal or spin–orbit term.", "slab": "The sheet has the bulk crystal's lattice, and one atom is held so that it can't drift. Its cell has 32 S and 16 Mo, and one adsorbate on one side, which is 0.72 per nm².", "structures": "A value beyond DFT is from single points on r²SCAN+rVV10's lattice and structures, and not at its own minimum. The structure with the adsorbate is the lowest found in which it stays whole, from poses that learned potentials proposed. No atom of it is within bonding distance of the surface, and it has no ordinary hydrogen bond.", "methods": {"RPA": "Exact exchange and the RPA's correlation on PBEsol's orbitals, with PAW, cutoffs of 570 eV for the orbitals and 200 eV for the response, and the DFT code's own corrections for that cutoff and for the mesh. It takes the whole slab, without spin, in a cell 18 Å high, with the k-point (0.5, 0.5), and the free adsorbate in a box. rSE adds renormalised single excitations.", "the functionals": "Plane-wave PAW DFT, with a dipole correction and Gaussian smearing of 0.01 eV, extrapolated to none. r²SCAN+rVV10 relaxed the slabs at a cutoff of 570 eV with a shifted 2×2 mesh. rev-vdW-DF2, RPBE-D3, HSE06-D3 and ωB97M-V are self-consistent single points on those structures, at 510 eV (570 for ωB97M-V). D3 is the dftd3 library's, with zero damping for RPBE and Becke–Johnson damping for HSE06. The free adsorbate is in a box, at Γ. The DFT code's cutoffs are the middle of a smooth edge, and its single points have its search for lower electronic states. The slab's runs have no spin, and that with the adsorbate was tested for a magnetic state."}, "known_errors": {"beyond DFT": "This sort of face and adsorbate is unchecked against measurements. In 76 adsorptions on covalent faces, mostly weak ones (with a median of 0.4 eV), correcting a cluster to CCSD(T) moved RPA+rSE by 0.03 eV (6%) on average, and the RPA alone lay 0.09 eV (17%) from the result. In tests of convergence alone, a finer mesh or a higher response cutoff moved the RPA by 0.01 eV (1%) on average.", "the functionals": "Against 9 measured energies of hydrocarbons, N₂ and CO on graphite or graphene, r²SCAN+rVV10 passed our check. It missed them by 0.01 eV on average (3% of their mean), and changes between like cases by 0.02 eV (7%). The other methods' errors in the energies were 6% in rev-vdW-DF2 and 6% in RPBE-D3. None of those adsorbates had F, so this case counts as unchecked. In 76 adsorptions of molecules on silicon and, less often, its oxide and nitride, mostly weak ones, the mean differences from our values corrected to CCSD(T) were 8% (0.05 eV) for r²SCAN+rVV10, 10% for rev-vdW-DF2, 12% for ωB97M-V, 15% for RPBE-D3 and 17% for HSE06-D3. In 70 random cases, two searches that were at least as thorough as this one differed by over 0.05 eV in five (by up to 1.2 eV, or about 50%), and in a sixth only one of them found a minimum with the molecule whole. So a lower structure is missed in a few per cent or more. In 25 cases, 1.3 to 2 times the area moved the energy by 0.02 eV on average (1%), and 0.19 at most. In 27 cases on nine crystalline faces, a slab half as thick again moved it by 0.01 eV on average (1%) and 0.08 at most, but on rutile TiO₂(110) the thickness moved it by up to 0.3 eV (12%)."}, "doubts": ["Some of these results are doubtful; see the notes after them."], "adsorption_energy_eV": {"RPA+rSE": -0.13, "RPA": -0.05, "r²SCAN+rVV10": -0.18, "rev-vdW-DF2": -0.16, "RPBE-D3": -0.13, "HSE06-D3": -0.18, "ωB97M-V": -0.16}, "agreement": "All the methods agree on the sign.", "parts_of_RPA+rSE_eV": {"without_correlation": 0.34, "RPA_correlation": -0.39, "single_excitations": -0.08}, "structure": {"about": "In Å, from the slab's nearest atom, with z along the outward normal.", "cell_ang": [[12.693, 0.0, 0.0], [-6.346, 10.992, 0.0], [0.0, 0.0, 20.0]], "adsorbate": ["C 0.03 -1.11 2.79", "F 1.13 -0.53 3.18", "F -0.93 -0.37 3.28"], "nearest_atoms_of_the_slab": ["S 0.00 0.00 0.00", "S 1.59 -2.75 0.01", "S -1.59 -2.75 0.01", "S 3.17 0.00 0.01", "S -3.17 0.00 0.01", "Mo 0.00 -1.83 -1.54", "S -1.59 2.75 0.01", "S 1.59 2.75 0.01", "Mo 1.59 0.92 -1.55", "Mo -1.59 0.92 -1.55"]}, "notes_on_the_results": {"doubts": ["Single excitations make 45% or more of RPA+rSE's value, and in such cases it has mostly bound more strongly than CCSD(T), by about a quarter."]}, "run_times": ["the RPA on PBEsol's orbitals, in the DFT code, 3 runs (3 to 51 atoms): 18 to 45 s each on one H200."]}